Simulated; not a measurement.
{"formula": "Ca2Pt6AsP", "space_group": "Pmmn", "property": "plasma frequency and Fermi velocity", "method": {"name": "r²SCAN", "program": "The DFT code and BoltzTraP2 26.3.1", "known_error": "In our tests on 28 metals, its plasma frequencies missed the measured ones by 13% in the median and were mostly too high, most of all in the magnets Fe and FeSn, at 1.7 and 2.6 times the measured."}, "notes": ["BoltzTraP2 interpolated the bands from 4620 irreducible k-points. The sums over the Fermi surface are at 300 K, without spin–orbit coupling. The plasma frequency is Drude's, unscreened. All electrons are taken to have one mean free path λ, which isn't calculated. Correlations that make electrons heavier are left out."], "values": {"plasma_frequency_eV": 3.7, "rms_fermi_velocity_1e5_m_per_s": 5.45, "resistivity_times_mean_free_path_1e-16_ohm_m2": 21.7, "lowest_plasma_frequency_eV": 3.08, "highest_plasma_frequency_eV": 4.01, "resistivity_times_mean_free_path_along_best_axis_1e-16_ohm_m2": 19.4, "resistivity_times_mean_free_path_along_worst_axis_1e-16_ohm_m2": 24.8}, "structure": {"origin_choice": 2, "cell": {"a": 5.556, "b": 8.403, "c": 8.158}, "sites": [["Ca", "4e", 0.25, 0.5083, 0.2269], ["Pt", "4e", 0.25, 0.0003, 0.6232], ["Pt", "4f", 0.0008, 0.25, 0.4966], ["Pt", "4f", 0.5028, 0.25, 0.0219], ["As", "2a", 0.25, 0.25, 0.7778], ["P", "2b", 0.25, 0.75, 0.751]], "relaxed_in": "r²SCAN", "starting_structure": "a calculated one from the Alexandria database"}, "ground_state": {"method": "r²SCAN", "program": "dft", "energy_above_hull_meV_per_atom": 58, "magnetic_order": "none"}, "notes_on_the_results": {"notes": ["The plasma frequency is 4.01 eV along c, 3.95 along a and 3.08 along b, with a root mean square of 3.70. On their own k-mesh, these sums have 0.34 states per eV and atom at the Fermi level.", "The resistivity times λ is 19.4 × 10⁻¹⁶ Ω m² along a, 21.7 along c and 24.8 along b, with a harmonic mean of 21.7."]}, "run_times": {"this_property": ["r²SCAN single point with band energies, 21 runs (20 atoms, 128 k-points): from 33 s (bands at 48 k-points) to 2.0 min (bands at 578 k-points) on 16 vCPUs, summing to 30 min.", "BoltzTraP2, band interpolation and Boltzmann transport, 5 runs (20 atoms): from 4 s (12 bands, 48 irreducible k-points) to 16 s (12 bands, 1,704 irreducible k-points) on 4 vCPUs (AMD EPYC), summing to 40 s.", "BoltzTraP2, band interpolation and Boltzmann transport (20 atoms, 12 bands, 4,620 irreducible k-points): 61 s on 32 vCPUs (AMD EPYC).", "Together these used 8.7 vCPU-hours."]}}